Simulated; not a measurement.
{"formula": "DyCoGa5", "space_group": "P4/mmm", "property": "surface energy and work function", "of": {"face": "(1 0 1)", "termination": "half a plane of Dy, with Ga at 0.67 Å beneath it as cut"}, "method": {"name": "r²SCAN on a slab", "program": "our DFT code", "known_error": "In our r²SCAN tests, work functions were 0.2 eV too low on average and up to 0.7 (37 faces of 16 crystals), and five elements' mean surface energies within 21% of measurement; compounds' are untested."}, "notes": ["The slab has no spin, so any moment that Co would take up at the face is left out.", "The surface stress is rough: in our test on one face of a metal, it went from 0.8 to 1.9 N/m with the mesh and the thickness.", "The cut leaves half of one plane on each side, and a face that ends in a whole plane can have very different values.", "The cut breaks 21.1 Ga–Ga (2.54 to 2.96 Å), 18.1 Dy–Ga (2.95 to 2.96 Å) and 6.0 Co–Ga (2.44 Å) bonds per nm², for the two new faces together.", "The slab is bare and stoichiometric. A learned potential (PET-OMat) chose its cut and starting positions, from which r²SCAN relaxed it. A reconstruction may have been missed, and no other thickness was tried.", "The remaining notes are on the crystal's structure and ground state.", "Dy is calculated as trivalent, with its 4f electrons held in the core, so their moment and levels are left out. Its PAW file is pslibrary's, regenerated with an added f projector that was set by agreement with VASP."], "structure": {"cell": {"a": 4.177, "c": 6.746}, "sites": [["Dy", "1a", 0, 0, 0], ["Co", "1b", 0, 0, 0.5], ["Ga", "1c", 0.5, 0.5, 0], ["Ga", "4i", 0, 0.5, 0.3117]], "relaxed_in": "r²SCAN", "starting_structure": "a calculated one from the Materials Project", "slab": {"atoms": 56, "thickness_A": 14.2, "surface_cell": {"a": 4.18, "b": 15.87, "gamma": 90.0}}}, "values": {"surface_energy_J_per_m2": 1.39, "work_function_eV": 3.61, "tensile_surface_stress_averaged_over_directions_N_per_m": 2.0, "outer_atoms_move_out_from_slab_middle_A": {"Dy": -0.07}}, "ground_state": {"method": "r²SCAN", "program": "our DFT code", "energy_above_hull_meV_per_atom": 0, "magnetic_order_without_4f_moments": "none"}, "notes_on_the_results": {"notes": ["Another cut of this face gives 1.39 J/m², as the mean of its two sides."]}, "run_times": {"this_property": ["The learned potential PET-OMat, first guess at the structure, which DFT may not use (7 atoms): 11 s on 4 vCPUs (AMD EPYC).", "The learned potential PET-OMat, screening and relaxations of candidate slabs, 4 runs (at most 112 atoms): from 32 s (1 face) to 7.9 min (13 faces) on 16 vCPUs, summing to 12 min.", "Our DFT code, r²SCAN relaxation in a fixed cell, 5 runs (cell with vacuum): from 13 s (14 atoms, 81 k-points, 4 steps) to 1.9 min (56 atoms, 27 k-points, 6 steps) on 16 vCPUs (AMD EPYC), summing to 4.9 min.", "Our DFT code, r²SCAN single point, 4 runs: from 25 s (7 atoms, 1,690 k-points) to 54 s (7 atoms, 1,729 k-points) on 4 vCPUs (AMD EPYC), summing to 2.7 min.", "Our DFT code, r²SCAN single point, 6 runs: from 21 s (14 atoms, 1,040 k-points) to 1.9 min (56 atoms, 52 k-points, cell with vacuum) on 16 vCPUs (AMD EPYC), summing to 5.9 min.", "Together these used 6.2 vCPU-hours.", "These runs were for 5 cuts of its faces together."]}}